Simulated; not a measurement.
{"subject": "A step of wet etching: the Si–O bond of Si(OH)₃–OSiH₃, attacked in water by HF, with 4 further water molecules", "context": "The cluster is a free molecule that stands for one site of SiO₂, with no lattice to hold it. The etchant is met in dilute HF. Clusters and etchants are crossed systematically, so this needn't be a workable etch, and one step's rate isn't a film's etch rate.", "cluster_smiles": "O[Si:1](O)(O)[O:2][SiH3]", "etchant_smiles": "[FH:3]", "numbered_atoms": "1 is the centre, 2 leaves it, and 3 or an atom like it attacks. Protons on N, O, S and halogens are free to move, so the names are of the starting forms.", "total_charge": 0, "method": {"search": "A learned potential (OrbMol-v2), with a correction for the solvent that we fitted to DFT, searched at random for the complexes, intermediates and saddles, with protons passing directly or by way of the other molecules. It kept only paths on which the named etchant breaks the named bond, though a water may bind the centre too, and which leave the cluster's other bonds whole. So an attack by another of the molecules, on another bond or on a capping group may be faster. Most of that search ran on a quicker network that we taught to copy the potential, which then refined the lowest. All structures are closed shells, so no path by way of radicals, or of the solid's own electrons and holes, was searched.", "structures_and_vibrations": "B3LYP-D4 in PySCF, in a C-PCM continuum of water with SMD's radii (but at least 2 Å for metals), then converged the lowest candidates, followed each saddle downhill to both its ends by relaxations in short steps, and gave the vibrations, by differences of its forces. Its basis is def2-SVP on H to F, and def2-TZVP on heavier atoms without the main groups' f functions, with diffuse functions on N, chalcogens and halogens. Every structure, vibration and energy here is from DFT or beyond. ", "energies": "Final energies are single points by PySCF, in the def2-TZVPD basis with density fitting, in SMD's continuum of water at 25 °C, with SMD18's radii for Br and I and at least 2 Å for each metal. Elements past Kr have def2's scalar-relativistic core potentials, and there is no other relativity, no spin–orbit coupling and no counterpoise correction. The second continuum is C-PCM, with 1.2 times the van der Waals radii (1.32 Å for H, and at least 2.4 Å for metals) and no surface tensions. The values in a vacuum are on the same structures. There most ions with two or more negative charges don't bind their last electrons, which only the basis holds in. CCSD(T) is a composite estimate of its basis limit in a vacuum, with ωB97M-V's solvation energy added: Hartree–Fock in quadruple zeta, MP2's correlation extrapolated from triple and quadruple zeta (both by PySCF), and Psi4's DLPNO-CCSD(T) less its local MP2 in triple zeta, with its normal cut-offs, but for a tight one on pairs and looser ones on triples. The bases are jun-cc-pV(n+d)Z for H, B to F and Al to Cl, cc-pwCVnZ for the d block, and aug-cc-pwCVnZ less its highest diffuse shell for the heavier p block, with core potentials from Cu on. The d block's outer cores and the heavier p block's d shells are correlated, and other cores are frozen. On 14 small reactions of ours, the local approximation was 0.014 eV (0.6% of their mean size) from canonical CCSD(T) on average, and at most 0.04 eV (3%), and bound every complex a little too weakly.", "charges_and_bond_orders": "Charges, Wiberg's bond orders (both in intrinsic atomic orbitals) and frontier levels are ωB97M-V's in SMD. Atoms are numbered by their lines in that point's own structure, and angles are in degrees.", "free_energies": "A free energy adds to each method's energy the zero-point and thermal terms of a rigid rotor and harmonic oscillator, with Grimme's free-rotor entropy for soft modes, at 1 mol/L. Each state is the lowest arrangement that was found for it, with no symmetry number or entropy of conformers, so values are for one bond. Changes of conformer and of hydrogen bonds, the moves of protons away from an intermediate's centre or within the reactants' and products' complexes, and a metal's uptake of water are all taken to be fast.", "barriers_and_rates": "The barrier is the largest rise in free energy along the path, from the separate reactants, their complex, or any intermediate that is reached before that rise's top. B3LYP-D4, with estimated thermal terms, judges which minima off the path are so reached. But where such a minimum seemed deep enough to raise the barrier, and its way in lay within about 30 kJ/mol of that top, ωB97M-V at 25 °C settles it for all methods. Every method's barrier is along the path that is lowest by ωB97M-V, which needn't be its own lowest. Rates are Eyring's, with no tunnelling or recrossing. The continuum is that of pure water at 25 °C at every temperature, which is a rough stand-in for a hot or concentrated bath, and its own entropy is counted in the energy. Bringing molecules together costs a gas's entropy here, so a barrier from the separate reactants probably grows too fast with temperature, by roughly 15 kJ/mol in 100 K, and these rates give no reliable activation energy."}, "known_errors": "These calculations missed their check against measurements, in every method. On 31 measured rates of molecules in water, ωB97M-V's barriers are 13 kJ/mol (17%) off on average, which is over a hundredfold in rate. It orders 49 of 53 clearly different pairs of molecules' rates rightly, but its differences are about as far off as the measured ones are large. Against 19 etch rates of Si, Ge and their compounds, each taken as one site's barrier, it's 27 kJ/mol (30%) off, and orders only 16 of 21 clear pairs rightly, so it doesn't predict selectivities. Its 22 activation energies are 30 kJ/mol (51%) too low on average. No molecule tested an oxidation, fluoride's attack on Si, or any bond of Si or Ge but Si–O, and nothing tested HfO₂, ZrO₂, a low-k film or any III–V compound but AlN. For Si–O bonds, ωB97M-V's barriers are 13 kJ/mol (19%) too high on average for four methylsiloxanes with H₃O⁺ and OH⁻, but 30 (30%) too low against six etch rates of silica. In our own tests, three new searches in place of the one, with an earlier and less thorough way of following them up, moved 102 barriers by 4 kJ/mol (6%) on average, 13 of them by over 10, and by at most 26. Converging and vibrating the structures again in a triple-zeta basis on every atom moved 21 smaller cases' barriers by 1.2 kJ/mol (1.4%) on average, and by at most 4. The forces leave out the grid's response. Adding it, on a finer grid, moved 34 structures' free energies by 0.3 kJ/mol on average (0.4% of a typical barrier), and by at most 3.", "separate_reactants": {"about": "The zero of every level is the cluster alone at 1 mol/L, and the etchant together with its waters at 1 mol/L, each in the continuum.", "cluster": {"centre": "Si2", "centre's_charge": 1.97, "centre's_neighbours": [{"atoms": "Si2–O5", "group": "O(Si), which leaves", "length_ang": 1.618, "bond_order": 0.72, "charge": -1.03, "hydrogen_bonds_accepted": 0}, {"atoms": "Si2–O1", "group": "OH", "length_ang": 1.633, "bond_order": 0.75, "charge": -0.91, "hydrogen_bonds_accepted": 0, "angle_from_the_leaving_atom": 112}, {"atoms": "Si2–O3", "group": "OH", "length_ang": 1.638, "bond_order": 0.75, "charge": -0.92, "hydrogen_bonds_accepted": 0, "angle_from_the_leaving_atom": 105}, {"atoms": "Si2–O4", "group": "OH", "length_ang": 1.633, "bond_order": 0.75, "charge": -0.91, "hydrogen_bonds_accepted": 0, "angle_from_the_leaving_atom": 112}], "highest_filled_eV": -11.136, "lowest_empty_eV": 0.59}, "etchant_with_its_waters": {"molecules": "HF + 4 H₂O", "highest_filled_eV": -11.544, "imaginary_modes_counted_as_real_per_cm": ["13i"]}}, "mechanism": "associative: the centre takes a new group, and the bond breaks afterwards", "lowest_path_found": [{"point": "the reactants' complex", "molecules": "Si₂H₆O₄ + HF + 4 H₂O", "free_energy_at_25_C_kJ_per_mol": {"ωB97M-V": 19.9, "PBE0-D3(BJ)": 17.0, "r²SCAN-D4": 12.4, "LC-ωPBE-D3(BJ)": 25.1, "ωB97M-V in C-PCM": 20.2}, "energy_without_thermal_terms_by_ωB97M-V_kJ_per_mol": -51.1, "centre": "Si2", "centre's_charge": 1.94, "centre's_neighbours": [{"atoms": "Si2–O5", "group": "O(Si), which leaves", "length_ang": 1.619, "bond_order": 0.73, "charge": -1.02, "hydrogen_bonds_accepted": 0}, {"atoms": "Si2–O1", "group": "OH", "length_ang": 1.632, "bond_order": 0.77, "charge": -0.94, "hydrogen_bonds_accepted": 0, "angle_from_the_leaving_atom": 107}, {"atoms": "Si2–O3", "group": "OH", "length_ang": 1.647, "bond_order": 0.72, "charge": -0.91, "hydrogen_bonds_accepted": 1, "angle_from_the_leaving_atom": 111}, {"atoms": "Si2–O4", "group": "OH", "length_ang": 1.63, "bond_order": 0.77, "charge": -0.94, "hydrogen_bonds_accepted": 0, "angle_from_the_leaving_atom": 107}]}, {"point": "saddle 1", "what": "Between the two ends of its descents, Si2–F7 forms.", "unstable_mode_per_cm": "158i", "that_mode_mostly_changes": ["Si2–F7"], "free_energy_at_25_C_kJ_per_mol": {"ωB97M-V": 58.1, "PBE0-D3(BJ)": 56.9, "r²SCAN-D4": 48.5, "LC-ωPBE-D3(BJ)": 60.3, "ωB97M-V in C-PCM": 69.6}, "energy_without_thermal_terms_by_ωB97M-V_kJ_per_mol": -19.9, "centre": "Si2", "centre's_charge": 1.92, "centre's_neighbours": [{"atoms": "Si2–O5", "group": "O(Si), which leaves", "length_ang": 1.648, "bond_order": 0.67, "charge": -1.02, "hydrogen_bonds_accepted": 0}, {"atoms": "Si2–O1", "group": "OH", "length_ang": 1.661, "bond_order": 0.7, "charge": -0.88, "hydrogen_bonds_accepted": 1, "angle_from_the_leaving_atom": 100}, {"atoms": "Si2–O3", "group": "OH", "length_ang": 1.661, "bond_order": 0.7, "charge": -0.88, "hydrogen_bonds_accepted": 1, "angle_from_the_leaving_atom": 100}, {"atoms": "Si2–O4", "group": "OH", "length_ang": 1.645, "bond_order": 0.75, "charge": -0.91, "hydrogen_bonds_accepted": 0, "angle_from_the_leaving_atom": 101}, {"atoms": "Si2–F7", "group": "F", "length_ang": 2.269, "bond_order": 0.19, "charge": -0.71, "hydrogen_bonds_accepted": 1, "angle_from_the_leaving_atom": 178}]}, {"point": "intermediate 1", "what": "an adduct", "molecules": "Si₂H₆O₄F⁻ + H₃O⁺ + 3 H₂O", "free_energy_at_25_C_kJ_per_mol": {"ωB97M-V": 41.4, "PBE0-D3(BJ)": 41.0, "r²SCAN-D4": 31.3, "LC-ωPBE-D3(BJ)": 43.9, "ωB97M-V in C-PCM": 49.7}, "energy_without_thermal_terms_by_ωB97M-V_kJ_per_mol": -41.2, "centre": "Si2", "centre's_charge": 1.91, "centre's_neighbours": [{"atoms": "Si2–O5", "group": "O(Si), which leaves", "length_ang": 1.76, "bond_order": 0.53, "charge": -1.02, "hydrogen_bonds_accepted": 1}, {"atoms": "Si2–O1", "group": "OH", "length_ang": 1.677, "bond_order": 0.7, "charge": -0.91, "hydrogen_bonds_accepted": 0, "angle_from_the_leaving_atom": 91}, {"atoms": "Si2–O3", "group": "OH", "length_ang": 1.691, "bond_order": 0.66, "charge": -0.88, "hydrogen_bonds_accepted": 1, "angle_from_the_leaving_atom": 92}, {"atoms": "Si2–O4", "group": "OH", "length_ang": 1.693, "bond_order": 0.66, "charge": -0.87, "hydrogen_bonds_accepted": 1, "angle_from_the_leaving_atom": 90}, {"atoms": "Si2–F7", "group": "F", "length_ang": 1.736, "bond_order": 0.48, "charge": -0.66, "hydrogen_bonds_accepted": 0, "angle_from_the_leaving_atom": 179}]}, {"point": "saddle 2", "what": "Between the two ends of its descents, H24 moves from O10 to O5.", "unstable_mode_per_cm": "434i", "that_mode_mostly_changes": ["O10–H24", "O5–H24"], "free_energy_at_25_C_kJ_per_mol": {"ωB97M-V": 39.7, "PBE0-D3(BJ)": 43.5, "r²SCAN-D4": 33.6, "LC-ωPBE-D3(BJ)": 43.2, "ωB97M-V in C-PCM": 44.4}, "energy_without_thermal_terms_by_ωB97M-V_kJ_per_mol": -28.1, "note": "By ωB97M-V, with the thermal terms, it lies under a neighbouring minimum, and so is no barrier from that side.", "centre": "Si2", "centre's_charge": 1.91, "centre's_neighbours": [{"atoms": "Si2–O5", "group": "OH(Si), which leaves", "length_ang": 1.863, "bond_order": 0.41, "charge": -0.9, "hydrogen_bonds_accepted": 0}, {"atoms": "Si2–O1", "group": "OH", "length_ang": 1.668, "bond_order": 0.7, "charge": -0.9, "hydrogen_bonds_accepted": 0, "angle_from_the_leaving_atom": 86}, {"atoms": "Si2–O3", "group": "OH", "length_ang": 1.67, "bond_order": 0.71, "charge": -0.92, "hydrogen_bonds_accepted": 0, "angle_from_the_leaving_atom": 87}, {"atoms": "Si2–O4", "group": "OH", "length_ang": 1.67, "bond_order": 0.69, "charge": -0.9, "hydrogen_bonds_accepted": 1, "angle_from_the_leaving_atom": 91}, {"atoms": "Si2–F7", "group": "F", "length_ang": 1.707, "bond_order": 0.51, "charge": -0.65, "hydrogen_bonds_accepted": 0, "angle_from_the_leaving_atom": 178}], "other_changing_bonds": [{"atoms": "O5–H24", "length_ang": 1.163, "bond_order": 0.46}, {"atoms": "O10–H24", "length_ang": 1.258, "bond_order": 0.37}]}, {"point": "intermediate 2", "what": "an adduct", "molecules": "Si₂H₇O₄F + 4 H₂O", "free_energy_at_25_C_kJ_per_mol": {"ωB97M-V": 39.6, "PBE0-D3(BJ)": 43.5, "r²SCAN-D4": 35.0, "LC-ωPBE-D3(BJ)": 43.7, "ωB97M-V in C-PCM": 41.4}, "energy_without_thermal_terms_by_ωB97M-V_kJ_per_mol": -32.1, "centre": "Si2", "centre's_charge": 1.92, "centre's_neighbours": [{"atoms": "Si2–O5", "group": "OH(Si), which leaves", "length_ang": 1.888, "bond_order": 0.39, "charge": -0.88, "hydrogen_bonds_accepted": 0}, {"atoms": "Si2–O1", "group": "OH", "length_ang": 1.66, "bond_order": 0.71, "charge": -0.9, "hydrogen_bonds_accepted": 0, "angle_from_the_leaving_atom": 85}, {"atoms": "Si2–O3", "group": "OH", "length_ang": 1.672, "bond_order": 0.69, "charge": -0.89, "hydrogen_bonds_accepted": 1, "angle_from_the_leaving_atom": 90}, {"atoms": "Si2–O4", "group": "OH", "length_ang": 1.673, "bond_order": 0.69, "charge": -0.88, "hydrogen_bonds_accepted": 1, "angle_from_the_leaving_atom": 86}, {"atoms": "Si2–F7", "group": "F", "length_ang": 1.691, "bond_order": 0.52, "charge": -0.64, "hydrogen_bonds_accepted": 0, "angle_from_the_leaving_atom": 179}], "imaginary_modes_counted_as_real_per_cm": ["31i"]}, {"point": "saddle 3", "what": "Between the two ends of its descents, Si2–O5 breaks.", "unstable_mode_per_cm": "114i", "that_mode_mostly_changes": ["Si2–O5"], "free_energy_at_25_C_kJ_per_mol": {"ωB97M-V": 38.3, "PBE0-D3(BJ)": 45.9, "r²SCAN-D4": 38.3, "LC-ωPBE-D3(BJ)": 46.3, "ωB97M-V in C-PCM": 40.2}, "energy_without_thermal_terms_by_ωB97M-V_kJ_per_mol": -34.2, "note": "By ωB97M-V, with the thermal terms, it lies under a neighbouring minimum, and so is no barrier from that side.", "centre": "Si2", "centre's_charge": 1.94, "centre's_neighbours": [{"atoms": "Si2–O5", "group": "OH(Si), which leaves", "length_ang": 2.183, "bond_order": 0.23, "charge": -0.86, "hydrogen_bonds_accepted": 0}, {"atoms": "Si2–O1", "group": "OH", "length_ang": 1.65, "bond_order": 0.72, "charge": -0.9, "hydrogen_bonds_accepted": 0, "angle_from_the_leaving_atom": 79}, {"atoms": "Si2–O3", "group": "OH", "length_ang": 1.647, "bond_order": 0.74, "charge": -0.91, "hydrogen_bonds_accepted": 0, "angle_from_the_leaving_atom": 84}, {"atoms": "Si2–O4", "group": "OH", "length_ang": 1.641, "bond_order": 0.74, "charge": -0.9, "hydrogen_bonds_accepted": 1, "angle_from_the_leaving_atom": 87}, {"atoms": "Si2–F7", "group": "F", "length_ang": 1.653, "bond_order": 0.56, "charge": -0.62, "hydrogen_bonds_accepted": 0, "angle_from_the_leaving_atom": 177}]}, {"point": "the products' complex", "molecules": "SiH₃O₃F + SiH₄O + 4 H₂O", "free_energy_at_25_C_kJ_per_mol": {"ωB97M-V": 12.5, "PBE0-D3(BJ)": 10.8, "r²SCAN-D4": 7.1, "LC-ωPBE-D3(BJ)": 19.3, "ωB97M-V in C-PCM": 13.3}, "energy_without_thermal_terms_by_ωB97M-V_kJ_per_mol": -59.7, "centre": "Si2", "centre's_charge": 1.99, "centre's_neighbours": [{"atoms": "Si2–O5", "group": "OH(Si), which leaves", "length_ang": 3.554, "bond_order": 0, "charge": -0.9, "hydrogen_bonds_accepted": 1}, {"atoms": "Si2–O1", "group": "OH", "length_ang": 1.621, "bond_order": 0.78, "charge": -0.93, "hydrogen_bonds_accepted": 0}, {"atoms": "Si2–O3", "group": "OH", "length_ang": 1.619, "bond_order": 0.79, "charge": -0.94, "hydrogen_bonds_accepted": 0}, {"atoms": "Si2–O4", "group": "OH", "length_ang": 1.63, "bond_order": 0.75, "charge": -0.92, "hydrogen_bonds_accepted": 1}, {"atoms": "Si2–F7", "group": "F", "length_ang": 1.612, "bond_order": 0.61, "charge": -0.59, "hydrogen_bonds_accepted": 0}]}], "barrier": {"at_25_C_kJ_per_mol": {"ωB97M-V": 58.1, "PBE0-D3(BJ)": 56.9, "r²SCAN-D4": 48.5, "LC-ωPBE-D3(BJ)": 60.3, "ωB97M-V in C-PCM": 69.6}, "range_over_the_methods_kJ_per_mol": 21.1, "that_range_as_percent_of_ωB97M-V's_barrier": 36, "by_ωB97M-V_it_runs": "from the separate reactants to saddle 1", "its_parts_by_ωB97M-V_kJ_per_mol": {"energy_in_a_vacuum": -21.1, "the_continuum": 1.1, "zero_point_energy": 17.1, "thermal_enthalpy": -5.5, "minus_T_times_entropy": 66.3}, "the_same_rise_by_the_structures'_B3LYP-D4_kJ_per_mol": 59.8}, "rates": [{"celsius": 25, "barrier_by_ωB97M-V_kJ_per_mol": 58.1, "log10_of_the_rate_per_second_with_1_mol_per_L_of_etchant": {"ωB97M-V": 2.6, "PBE0-D3(BJ)": 2.8, "r²SCAN-D4": 4.3, "LC-ωPBE-D3(BJ)": 2.2, "ωB97M-V in C-PCM": 0.6}, "log10_of_the_dilute_rate_constant_from_the_separate_reactants_by_ωB97M-V_L_per_mol_s": 2.6}, {"celsius": 80, "barrier_by_ωB97M-V_kJ_per_mol": 70.4, "log10_of_the_rate_per_second_with_1_mol_per_L_of_etchant": {"ωB97M-V": 2.5, "PBE0-D3(BJ)": 2.6, "r²SCAN-D4": 3.9, "LC-ωPBE-D3(BJ)": 2.1, "ωB97M-V in C-PCM": 0.8}}], "net_reaction": {"about": "That bond's reaction with the neutral reagent, between separate molecules in the continuum with no explicit water, each at 1 mol/L but for water, which is pure. Against eight measured equilibria, ωB97M-V's net reactions are 28 kJ/mol (109%) too favourable for the four in which HF replaces a borate's OH, and 6 (47%) off on average for the rest. Against the NBS tables (Wagman et al., J. Phys. Chem. Ref. Data 11, Suppl. 2, 1982), ωB97M-V in SMD hydrates a lone HF 14 kJ/mol (43%) too weakly, and a water 4 kJ/mol (16%) too strongly, which by itself makes the side with HF too high.", "smiles": "F + O[Si](O)(O)O[SiH3] >> O[SiH3] + O[Si](O)(O)F", "free_energy_at_25_C_kJ_per_mol": {"ωB97M-V": -29.5, "PBE0-D3(BJ)": -27.8, "r²SCAN-D4": -32.4, "LC-ωPBE-D3(BJ)": -26.5, "CCSD(T)": -28.0, "ωB97M-V in C-PCM": -26.4}, "energy_without_thermal_terms_by_ωB97M-V_kJ_per_mol": -22.8}, "other_saddles_or_held_points": {"about": "These are the structures' own B3LYP-D4 energies, with no thermal terms, above the reactants' complex. None is on the paths above.", "list": [{"between": ["intermediate 1", "an adduct"], "is_a_saddle": true, "energy_kJ_per_mol": 31.2, "changing_bonds_ang": ["O–H 1.24", "O–H 1.18"]}, {"between": ["the products' complex", "intermediate 1"], "is_a_saddle": true, "energy_kJ_per_mol": 52.0, "changing_bonds_ang": ["Si–O 2.44"]}, {"between": ["the reactants' complex", "an adduct"], "is_a_saddle": true, "energy_kJ_per_mol": 62.0, "changing_bonds_ang": ["Si–F 2.12", "F–H 1.30", "O–H 1.49", "O–H 1.04", "O–H 1.08"]}]}, "starts_in_the_search": 10073, "series": ["Si–OSiH₃, with OH or F on the centre, in which what changes is the number of F groups on the centre", "Si–OSiH₃, with OH or OSiH₃ on the centre, in which what changes is the number of OSiH₃ groups on the centre", "Si(OH)₂–OSiH₃, with OH or O⁻ on the centre, in which what changes is the number of O⁻ groups on the centre", "Si(OH)₃ bound to another Si through O, in which what changes is the group that leaves", "Si–OSiH₃, with OH or CH₃ on the centre, in which what changes is the number of CH₃ groups on the centre", "Si–OSiH₃, with OH or H on the centre, in which what changes is the number of H groups on the centre", "Si–OSiH₃, with OH or NH₂ on the centre, in which what changes is the number of NH₂ groups on the centre", "Si(OH)₃ bound to SiH₃ through a bridge, in which what changes is the bridge", "Si(OH)₃–OSiH₃ with each etchant"], "structures_ang": {"the separate cluster": ["O -1.291 1.929 0.038", "Si -0.788 0.436 0.470", "O 0.247 0.451 1.739", "O -2.203 -0.311 0.795", "O 0.019 -0.307 -0.720", "Si 1.414 -0.958 -1.309", "H -0.630 2.605 -0.171", "H -0.037 0.858 2.571", "H -2.192 -1.245 1.052", "H 2.207 0.100 -1.977", "H 2.203 -1.549 -0.201", "H 1.050 -2.008 -2.287"], "the reactants' complex": ["O -1.105 1.572 -0.275", "Si -1.056 0.086 -0.949", "O 0.501 -0.425 -1.107", "O -1.865 -1.040 -0.090", "O -1.783 0.196 -2.391", "Si -1.731 0.030 -4.027", "F 2.415 1.455 -0.825", "O -0.160 1.482 2.292", "O 1.624 -1.673 1.115", "O -0.734 -1.192 2.398", "O 2.382 0.929 1.501", "H -0.792 1.651 0.659", "H 1.198 0.269 -1.168", "H -1.566 -1.181 0.842", "H -0.346 -0.271 -4.463", "H -2.633 -1.074 -4.429", "H -2.186 1.297 -4.646", "H 2.418 1.261 0.213", "H -0.445 2.072 3.006", "H -0.448 0.571 2.547", "H 2.150 -2.477 0.990", "H 1.263 -1.433 0.230", "H -1.037 -1.760 3.123", "H 0.143 -1.541 2.110", "H 1.515 1.249 1.862", "H 2.277 -0.054 1.483"], "saddle 1": ["O -1.107 1.398 0.084", "Si -0.419 0.987 -1.370", "O 0.951 0.049 -1.355", "O -0.520 2.114 -2.564", "O -1.522 -0.119 -1.897", "Si -2.087 -1.643 -1.708", "F 1.107 2.470 -0.583", "O -1.485 -0.302 2.170", "O 1.489 -2.123 0.201", "O 1.061 -0.646 2.263", "O 2.023 1.636 1.665", "H -0.613 2.109 0.523", "H 1.732 0.575 -1.118", "H 0.077 2.861 -2.400", "H -2.447 -1.898 -0.290", "H -3.293 -1.800 -2.556", "H -1.062 -2.634 -2.124", "H 2.991 1.622 1.618", "H -1.937 -1.112 1.882", "H -1.488 0.291 1.378", "H 0.836 -2.833 0.098", "H 1.248 -1.440 -0.473", "H 0.041 -0.537 2.285", "H 1.253 -1.286 1.485", "H 1.707 1.985 0.776", "H 1.465 0.277 2.008"], "intermediate 1": ["O 3.127 0.309 -0.324", "Si 1.627 -0.441 -0.288", "O 1.116 -1.286 1.084", "O 0.643 -0.422 -1.666", "O 0.878 1.048 0.277", "Si 1.242 2.603 -0.107", "F 2.331 -1.926 -0.848", "O -2.598 -0.829 0.412", "O -1.048 -2.869 0.619", "O -1.340 0.875 1.841", "O -1.959 0.104 -1.870", "H 3.839 -0.260 -0.650", "H 0.759 -0.718 1.782", "H -1.231 -3.444 1.378", "H 1.556 2.761 -1.550", "H 2.383 3.125 0.688", "H 0.047 3.427 0.209", "H 0.815 -1.167 -2.260", "H -2.409 -0.460 -0.536", "H -2.164 -0.139 1.041", "H -2.036 -1.685 0.508", "H -0.197 -2.404 0.830", "H -1.764 1.746 1.889", "H -0.533 0.997 1.274", "H -0.969 -0.006 -1.816", "H -2.116 1.060 -1.916"], "saddle 2": ["O 2.986 -0.136 -0.191", "Si 1.445 -0.754 -0.342", "O 0.873 -1.915 0.714", "O 0.376 -0.097 -1.444", "O 0.960 0.511 0.937", "Si 1.940 1.619 1.721", "F 1.929 -1.921 -1.490", "O -2.620 -1.594 0.645", "O -1.309 2.131 -0.973", "O -1.423 0.675 1.310", "O -1.701 -1.835 -1.914", "H 3.656 -0.562 -0.744", "H 0.932 -2.814 0.360", "H -0.948 3.027 -0.882", "H 2.545 2.574 0.768", "H 2.981 0.941 2.521", "H 1.025 2.353 2.628", "H -0.108 0.721 -1.207", "H -2.329 -1.736 -0.293", "H -1.874 -0.199 1.100", "H -2.258 -2.346 1.138", "H -2.018 2.208 -1.631", "H -1.628 1.269 0.546", "H -0.180 0.548 1.166", "H -2.297 -1.472 -2.587", "H -0.950 -1.195 -1.857"], "intermediate 2": ["O 2.850 0.221 -0.763", "Si 1.748 -0.665 0.105", "O 1.711 -0.589 1.775", "O 0.483 -1.447 -0.662", "O 0.674 0.886 0.027", "Si 0.956 2.311 -0.823", "F 2.702 -2.061 0.149", "O -3.238 0.373 -0.689", "O -0.825 -1.575 2.655", "O -1.434 0.702 1.265", "O -1.258 -0.282 -2.426", "H 3.670 -0.239 -0.996", "H 1.437 0.264 2.142", "H -0.928 -1.541 3.619", "H 2.119 3.028 -0.261", "H -0.273 3.112 -0.617", "H 1.142 2.039 -2.262", "H 0.637 -2.390 -0.820", "H -2.592 0.092 -1.388", "H -2.164 0.540 0.604", "H -3.837 -0.382 -0.577", "H 0.130 -1.420 2.495", "H -1.353 -0.120 1.814", "H -0.284 0.807 0.573", "H -0.610 -0.725 -1.827", "H -1.463 -0.937 -3.110"], "saddle 3": ["O 2.370 0.750 1.652", "Si 1.718 0.644 0.140", "O 0.988 1.969 -0.511", "O 1.311 -0.840 -0.431", "O -0.087 0.525 1.362", "Si -0.123 0.264 3.017", "F 3.105 0.792 -0.746", "O -1.679 0.671 -2.587", "O -0.762 -2.356 0.413", "O -2.202 -0.045 -0.058", "O 0.484 -0.929 -3.062", "H 3.336 0.795 1.694", "H 0.137 2.220 -0.128", "H 0.564 -1.366 -0.045", "H 0.662 -0.935 3.379", "H 0.385 1.456 3.727", "H -1.548 0.045 3.366", "H -0.939 0.360 0.848", "H -1.380 1.592 -2.623", "H -0.880 0.133 -2.822", "H -0.897 -3.087 -0.209", "H -1.475 -1.710 0.214", "H -3.074 0.278 0.213", "H -2.061 0.257 -1.000", "H 1.165 -0.557 -3.643", "H 0.883 -0.923 -2.160"], "the products' complex": ["O 2.138 -0.014 1.964", "Si 0.600 -0.473 2.192", "O -0.471 0.733 2.055", "O 0.237 -1.735 1.226", "O 2.347 0.911 -0.577", "Si 1.796 2.416 -1.018", "F 0.573 -0.953 3.731", "O -1.042 0.295 -2.257", "O -2.333 -2.157 0.772", "O -2.298 0.510 0.119", "O 1.045 -1.284 -1.393", "H 2.343 0.371 1.075", "H -1.162 0.703 1.337", "H -0.731 -1.972 1.102", "H 0.417 2.649 -0.526", "H 2.719 3.387 -0.391", "H 1.818 2.566 -2.494", "H 1.935 0.107 -0.994", "H -1.593 -0.155 -2.915", "H -0.315 -0.338 -2.051", "H -2.533 -1.216 0.550", "H -2.856 -2.353 1.564", "H -3.024 1.151 0.073", "H -1.881 0.488 -0.786", "H 0.793 -1.623 -0.502", "H 1.477 -2.016 -1.857"]}, "run_times": ["search by a learned potential (OrbMol-v2) plus a model of solvation (26 atoms): 627 s on 32 vCPUs (AMD EPYC).", "convergence of saddles, with the descents to their ends, by B3LYP-D4 in C-PCM water, in PySCF, 6 runs (26 atoms): 381 to 891 s each on 8 vCPUs (AMD EPYC).", "relaxation of the lowest candidates by B3LYP-D4 in C-PCM water, in PySCF, 6 runs (26 atoms): 37 to 462 s each on 8 vCPUs (AMD EPYC).", "vibrations by B3LYP-D4 in C-PCM water, in PySCF, 7 runs (26 atoms): 584 to 1,224 s each on 16 vCPUs (AMD EPYC, Intel Xeon).", "def2-TZVPD single points in PySCF, in four functionals in SMD water, and in ωB97M-V also in C-PCM and a vacuum, 14 runs (2 to 26 atoms): 11 to 1,076 s each on 4 vCPUs (AMD EPYC, Intel Xeon).", "search by a learned potential (OrbMol-v2) plus a model of solvation, 2 runs (12 to 14 atoms): 74 to 386 s each on 16 vCPUs (AMD EPYC).", "relaxation of the lowest candidates by B3LYP-D4 in C-PCM water, in PySCF, 5 runs (2 to 14 atoms): 12 to 195 s each on 4 vCPUs (AMD EPYC).", "vibrations by B3LYP-D4 in C-PCM water, in PySCF, 5 runs (2 to 14 atoms): 7 to 233 s each on 4 vCPUs (AMD EPYC).", "search by a learned potential (OrbMol-v2) plus a model of solvation, 3 runs (2 to 8 atoms): 11 to 142 s each on 4 vCPUs (AMD EPYC)."]}